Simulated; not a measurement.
{"formula": "Ba2AuAs2", "space_group": "C2/m", "property": "band gap", "method": {"name": "HSE06, without phonons or spin–orbit coupling, but for the values that name the coupling", "program": "dft", "known_error": "In our tests HSE06 closed several narrow gaps, of up to 0.3 eV, and an optical one of 0.75 eV. A zero can also be false where the real crystal has a lower symmetry."}, "values": {"band_gap_eV": 0.0, "band_gap_with_spin_orbit_eV": 0.0}, "structure": {"cell": {"a": 11.94, "b": 4.526, "c": 11.589, "beta": 110.19}, "sites": [["Ba", "4i", 0.0819, 0, 0.4035], ["Ba", "4i", 0.3031, 0, 0.854], ["Au", "4i", 0.4258, 0, 0.1814], ["As", "4i", 0.0489, 0, 0.9196], ["As", "4i", 0.3409, 0, 0.3586]], "relaxed_in": "r²SCAN+rVV10", "starting_structure": "a calculated one from the Alexandria database"}, "ground_state": {"method": "r²SCAN+rVV10", "program": "dft", "energy_above_hull_meV_per_atom": 54, "band_gap_eV": 0.0, "band_gap_with_spin_orbit_eV": 0.0, "magnetic_order": "none"}, "notes_on_the_results": {"notes": ["The bands touch, cross or nearly do, so any gap is under 0.05 eV.", "The band edges aren't followed once the gap has closed, so how far the bands overlap or have crossed is unknown.", "When HSE06 is made self-consistent with spin–orbit coupling, any gap is still under 0.05 eV."]}, "run_times": {"this_property": ["HSE06 single point with band energies (10 atoms, 54 k-points, bands at 6 k-points): 30 s on 16 vCPUs (AMD EPYC).", "HSE06+SOC single point with band energies (10 atoms, 54 k-points, bands at 2 k-points): 2.6 min on 32 vCPUs (AMD EPYC).", "Together these used 93 vCPU-minutes."]}}